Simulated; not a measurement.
{"formula": "YAl3N4", "space_group": "Cm", "property": "self-trapping of a carrier as a small polaron", "of": {"carrier": "electron"}, "method": {"name": "r²SCAN supercell at one k-point, searched from several distortions in PBEsol, with the carrier's self-interaction avoided by taking its energy from an orbital of the distorted, neutral cell and its forces from a run with a twentieth of it, and corrected for the cell's size", "program": "VASP 6.6.1, with our DFT code for the permittivities, and pydefect 0.10.1 for the correction", "known_error": "In 34 cases in oxides and halides, of which only three were free holes, it agreed with measurement on whether a carrier traps itself."}, "notes": ["A starting distortion around a single atom was calculated for Y and Al, and for no other element.", "The remaining notes are on the crystal's structure and ground state.", "The gap in r²SCAN is typically 20 to 30% too narrow, by our tests."], "structure": {"cell": {"a": 11.845, "b": 3.27, "c": 5.734, "beta": 118.32}, "sites": [["Y", "2a", 0, 0, 0], ["Al", "2a", 0.236, 0, 0.8851], ["Al", "2a", 0.4981, 0, 0.4855], ["Al", "2a", 0.7509, 0, 0.4139], ["N", "2a", 0.0531, 0, 0.6809], ["N", "2a", 0.3038, 0, 0.2897], ["N", "2a", 0.5733, 0, 0.2668], ["N", "2a", 0.7878, 0, 0.784]], "relaxed_in": "r²SCAN", "starting_structure": "an ordered model of a disordered alloy, made by putting other elements into a structure from the Materials Project or the Crystallography Open Database and relaxing it with the learned potential PET-OMat"}, "values": {"trapping_energy_eV": 0.0}, "ground_state": {"method": "r²SCAN", "program": "our DFT code", "energy_above_hull_meV_per_atom": 276, "magnetic_order": "none"}, "notes_on_the_results": {"notes": ["The supercell has 72 atoms, and its images lie 9.8 Å apart. In that cell, at one mean-value k-point, away from Γ, VASP relaxed five starting distortions with PBEsol, in which none bound the electron, and then the likeliest that hadn't stayed localised with r²SCAN. In r²SCAN, at that k-point, the undistorted cell's lowest empty orbital is 61% on N, 21% on Y and 18% on Al, counting only what lies within spheres about the atoms, which would miss much of it if it is s-like. The electron's level is the energy of the lowest empty orbital of the distorted, neutral cell.", "A localised electron is only metastable, and costs 0.52 eV more than a free one at the conduction-band bottom. So the trapping energy is given as 0. Its level lies 0.25 eV below that edge, and the distortion costs 0.77 eV.", "26% of its orbital is on one Y, with 25% on another Y nearby. The first Y's 5 bonds to N, of 2.13 to 3.17 Å, change by between −0.01 and +0.06 Å.", "These energies already include pydefect's correction for the cell's small size, mostly for the ions' polarisation beyond it. It lowers the electron's energy by 0.20 eV and deepens its level by 0.40 eV, but those parts depend on the supercell, and only the totals belong to the crystal. The correction uses a high-frequency permittivity of 4.8 to 5.2 by axis, and a static permittivity of 9.6 to 11.5 by axis."]}, "run_times": {"this_property": ["Our DFT code, r²SCAN single point (8 atoms, 96 k-points): 4 s on 4 vCPUs (AMD EPYC).", "Our DFT code, r²SCAN DFPT Γ-point phonons, permittivity and Born charges with their ground state (8 atoms, 96 k-points, further k-points of its own for the field's response): 10 s on 16 vCPUs (AMD EPYC).", "pydefect, finite-size charge corrections, 3 runs: 3 s each on 4 vCPUs, summing to 9 s."]}}